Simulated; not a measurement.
{"formula": "CuGaBrCl3", "space_group": "P1", "property": "band gap", "method": {"name": "HSE06, without phonons or spin–orbit coupling, but for the values that name the coupling", "program": "dft", "known_error": "In our tests on 80 compounds of Cu or Ag, HSE06 missed the measured gap by 0.35 eV on average, and was usually too narrow."}, "notes": ["The remaining notes are on the crystal's structure and ground state.", "r²SCAN binds monovalent Cu in halides too weakly against divalent Cu and the metal, by 0.3 to 0.5 eV for each Cu atom in our tests against measurement. So it makes the real CuCl, CuBr and CuI unstable, and halides with less Cu too stable."], "structure": {"cell": {"a": 5.367, "b": 5.351, "c": 6.341, "alpha": 65.41, "beta": 66.13, "gamma": 90.4}, "sites": [["Cu", "1a", 0, 0, 0], ["Ga", "1a", 0.7646, 0.2513, 0.4912], ["Br", "1a", 0.3955, 0.8615, 0.7453], ["Cl", "1a", 0.1255, 0.1408, 0.2469], ["Cl", "1a", 0.6435, 0.6071, 0.2458], ["Cl", "1a", 0.8793, 0.3727, 0.7369]], "relaxed_in": "r²SCAN+rVV10", "starting_structure": "a calculated one from the Open Quantum Materials Database"}, "values": {"band_gap_eV": 3.73, "gap_type": "direct", "valence_top_at": "Γ", "conduction_bottom_at": "Γ", "least_direct_gap_eV": 3.73, "band_gap_with_spin_orbit_eV": 3.69}, "ground_state": {"method": "r²SCAN+rVV10", "program": "dft", "energy_above_hull_meV_per_atom": 2, "band_gap_eV": 2.29, "magnetic_order": "none"}, "notes_on_the_results": {"notes": ["The gap with spin–orbit coupling is HSE06's, less the 0.04 eV that the coupling takes from the gap in r²SCAN on this structure."]}, "run_times": {"this_property": ["HSE06 single point with band energies (6 atoms, 72 k-points, bands at 5 k-points): 15 s on 16 vCPUs (AMD EPYC).", "r²SCAN single point, 2 runs (6 atoms): 11 s (72 k-points) and 30 s (294 k-points) on 4 vCPUs (AMD EPYC).", "r²SCAN single point with band energies (6 atoms, 72 k-points, bands at 245 k-points): 7 s on 16 vCPUs (AMD EPYC).", "r²SCAN single point with band energies (6 atoms, 72 k-points, bands at 29 k-points): 11 s on 4 vCPUs (AMD EPYC).", "r²SCAN+SOC single point with band energies (6 atoms, 72 k-points, with a search for the band edges over many further k-points): 17 s on 16 vCPUs (AMD EPYC).", "Together these used 14 vCPU-minutes.", "Of these, the runs added for a study of the band edges with spin–orbit coupling (methods run: r²SCAN, r²SCAN+SOC) used 9.9 vCPU-minutes.", "A calculation may also rest on runs that weren't added for it."]}}